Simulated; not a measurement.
{"formula": "TiRhAuZn", "space_group": "P4mm", "property": "Bader charges", "method": {"name": "r²SCAN, with Bader's analysis of the density", "program": "our DFT code", "known_error": "In our tests on over 100 crystals, our DFT code's and VASP's mean charges of an element differed by 0.01 e in the median, and by about 0.3 e at most, in perchlorates, where our DFT code's match a calculation with all the electrons."}, "notes": ["A Bader charge is not an oxidation state: in a salt it's usually smaller, and in an alloy it also counts how the atoms share the space.", "Our own script averages the atoms' charges, and gives any maximum of the density on a bond between two like atoms of a non-metal or metalloid to those atoms.", "Electrons between the atoms, as in an electride, count as an atom's unless the density has a maximum there.", "The values leave out spin–orbit coupling."], "values": {"mean_charges_e": {"Ti": 1.47, "Rh": -1.04, "Au": -0.88, "Zn": 0.44}, "mean_basin_volumes_Å3": {"Ti": 9.8, "Rh": 18.4, "Au": 21.0, "Zn": 11.6}}, "structure": {"cell": {"a": 2.96, "c": 6.924}, "sites": [["Ti", "1a", 0, 0, 0], ["Rh", "1b", 0.5, 0.5, 0.2242], ["Au", "1b", 0.5, 0.5, 0.7155], ["Zn", "1a", 0, 0, 0.4577]], "relaxed_in": "r²SCAN", "starting_structure": "a calculated one from the Alexandria database"}, "ground_state": {"method": "r²SCAN", "program": "our DFT code", "energy_above_hull_meV_per_atom": 85, "magnetic_order": "none"}, "run_times": {"this_property": ["Our DFT code, r²SCAN single point with Bader charges (4 atoms, 3,388 k-points): 37 s on 4 vCPUs (Intel Xeon)."]}}